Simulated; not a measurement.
{"formula": "H3PO4", "space_group": "P2_1/c", "property": "relaxed structure and ground state", "method": {"name": "optB88-vdW", "program": "VASP 6.6.1", "in_general": "The crystal is relaxed with density functional theory in VASP, a plane-wave PAW code, using optB88-vdW, a nonlocal van der Waals functional, with spin. DFT starts from a learned potential's guess (PET-MAD or PET-OMat) where that lies near the starting structure, and from the starting structure too where the guess goes far. A few collinear magnetic orders are tried wherever a moment survives, and the relaxation keeps the starting symmetry unless such an order lowers it. All this is at 0 K, for perfectly ordered crystals, without zero-point energy, spin–orbit coupling or a Hubbard U. VASP gives the energies, forces and stresses, and our own optimiser moves the atoms and the cell, with the stress corrected for the finite cutoff."}, "structure": {"cell": {"a": 5.734, "b": 4.793, "c": 11.456, "beta": 94.82}, "sites": [["H", "4e", 0.0266, 0.1429, 0.3236], ["H", "4e", 0.2241, 0.0639, 0.958], ["H", "4e", 0.3601, 0.0161, 0.6719], ["P", "4e", 0.2921, 0.6866, 0.8612], ["O", "4e", 0.1815, 0.111, 0.3737], ["O", "4e", 0.2131, 0.6812, 0.2444], ["O", "4e", 0.2205, 0.641, 0.4694], ["O", "4e", 0.4368, 0.1534, 0.6186]], "relaxed_in": "optB88-vdW", "starting_structure": "a calculated one from the Materials Project", "before_relaxation": {"space_group": "P2_1/c", "cell": {"a": 5.748, "b": 4.732, "c": 11.495, "beta": 95.8}, "sites": [["H", "4e", 0.0158, 0.1349, 0.3232], ["H", "4e", 0.2243, 0.0757, 0.9522], ["H", "4e", 0.3652, 0.0075, 0.6711], ["P", "4e", 0.2914, 0.6886, 0.8609], ["O", "4e", 0.1715, 0.1027, 0.3732], ["O", "4e", 0.2171, 0.6781, 0.2443], ["O", "4e", 0.2274, 0.6299, 0.4655], ["O", "4e", 0.4427, 0.1413, 0.618]]}}, "values": {"volume_Å3_per_atom": 9.8, "density_g_per_cm3": 2.07, "formation_energy_eV_per_atom": -1.567, "band_gap_eV": 5.9, "least_direct_gap_eV": 5.9, "magnetic_order": "none"}, "notes_on_the_results": {"notes": ["Relaxed H₃PO₄: space group P2_1/c, 32 atoms in the primitive cell, 9.80 Å³ per atom, 2.07 g/cm³", "Neighbours: H1 and H3 have 1 O at 1.02 to 1.03 Å, and face 1 O at 1.53 to 1.55 Å (O–H···O 173 to 176°). H2 has 1 O at 0.99 Å, and faces 1 O at 1.84 Å (O–H···O 155°). P has 4 O (1 at 1.52, 1 at 1.56 and 2 at 1.57 Å). O1, O3 and O4 have 1 H at 0.99 to 1.03 Å and 1 P at 1.56 to 1.57 Å. O2 has 1 P at 1.52 Å.", "The strongest bonds, judged by their lengths, form separate H₃PO₄ groups, and the shortest contact between those is H–O at 1.53 Å. Between atoms other than H it is O–O at 2.56 Å.", "Formation energy: −1.567 eV per atom, from H₂ molecules, black P (space group Cmce; measured enthalpies usually start from red P or else from white P, which lies higher) and O₂ molecules.", "Magnetism: no moments survive from a start with parallel spins.", "Band gap (optB88-vdW): 5.90 eV, direct, at Γ."]}, "run_times": {"this_calculation": ["The learned potential PET-MAD, first guess at the structure, which DFT may not use (32 atoms): 15 s on 4 vCPUs (Intel Xeon).", "VASP, optB88-vdW single point (32 atoms, 18 k-points, spin-polarised, light settings): 57 s on 32 vCPUs (Intel Xeon).", "The learned potential PET-OMat, finite-difference Hessian to precondition DFT's relaxation, 2 runs (32 atoms): 10 to 13 s each on 4 vCPUs (Intel Xeon).", "VASP, optB88-vdW relaxation, 2 runs (32 atoms): 4.1 min (64 k-points, 3 steps) and 4.2 min (18 k-points, 6 steps) on 32 vCPUs.", "VASP, optB88-vdW single point with band energies (32 atoms, 32 k-points, bands at 97 k-points): 3.6 min on 32 vCPUs (Intel Xeon).", "Together these used 6.9 vCPU-hours."]}}